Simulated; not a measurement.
{"formula": "Ag6SeS2", "space_group": "C2/m", "property": "Bader charges", "method": {"name": "r²SCAN, with Bader's analysis of the density", "program": "our DFT code", "known_error": "In our tests on over 100 crystals, our DFT code's and VASP's mean charges of an element differed by 0.01 e in the median, and by about 0.3 e at most, in perchlorates, where our DFT code's match a calculation with all the electrons."}, "notes": ["A Bader charge is not an oxidation state: in a salt it's usually smaller, and in an alloy it also counts how the atoms share the space.", "Our own script averages the atoms' charges, and gives any maximum of the density on a bond between two like atoms of a non-metal or metalloid to those atoms.", "The remaining notes are on the crystal's structure and ground state.", "r²SCAN puts Cu's and Ag's filled d levels too high, so such a compound's gap is typically 0.6 to 1.1 eV too narrow, and can close."], "structure": {"cell": {"a": 13.289, "b": 4.308, "c": 8.274, "beta": 116.99}, "sites": [["Ag", "4i", 0.0519, 0, 0.3371], ["Ag", "4i", 0.2924, 0, 0.4231], ["Ag", "4i", 0.3646, 0, 0.8428], ["Se", "2a", 0, 0, 0], ["S", "4i", 0.1536, 0, 0.6705]], "relaxed_in": "r²SCAN", "starting_structure": "a calculated one from the Alexandria database"}, "values": {"mean_charges_e": {"Ag": 0.33, "Se": -0.63, "S": -0.67}, "mean_basin_volumes_Å3": {"Ag": 21.2, "Se": 27.8, "S": 26.5}}, "ground_state": {"method": "r²SCAN", "program": "our DFT code", "energy_above_hull_meV_per_atom": 82, "magnetic_order": "none"}, "run_times": {"this_property": ["Our DFT code, r²SCAN single point with Bader charges (9 atoms, 189 k-points): 27 s on 4 vCPUs (AMD EPYC)."]}}